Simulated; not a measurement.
{"formula": "Tl2Zn3TcF12", "space_group": "R-3m", "property": "electric field gradients and quadrupole couplings", "method": {"name": "r²SCAN", "program": "dft", "known_error": "In our tests on 74 crystals, none a known magnet or with a U, 83 quadrupole couplings lay typically 10% from the measured ones, but small ones can be far off, and in four salts with nearly degenerate d orbitals Fe's Mössbauer splittings were mostly 1.6 to 3 times too large."}, "notes": ["The gradients are for atoms at rest. Vzz is the tensor's principal value of largest size. A coupling is the size of eQVzz/h, for the isotope's tabulated quadrupole moment Q (Stone, IAEA, INDC(NDS)-0833, 2021). A site's number counts its element's sites in the structure's order.", "Spin–orbit coupling is left out, which can move the gradients at and beside Tl. In our tests it moved some heavy elements' by next to nothing, and Bi's in Bi₂Se₃ by over half.", "We haven't compared a gradient at Tl with measurement, so the known error doesn't cover it.", "The gradients are those of the magnetic state, whose order, uneven filling of the orbitals or slight distortion can give a site a gradient or an asymmetry that the structure's symmetry forbids. Where it makes a site's atoms differ, the largest is given. An NQR line leaves out the hyperfine field of that order, which would split it.", "The remaining notes are on the crystal's structure and ground state.", "r²SCAN can choose the wrong magnetic order, or give one to a crystal that really has none."], "caution": "Some of these results are doubtful; see the notes after them.", "structure": {"cell": {"a": 7.241, "c": 19.036}, "sites": [["Tl", "6c", 0, 0, 0.4082], ["Zn", "9d", 0.5, 0, 0.5], ["Tc", "3a", 0, 0, 0], ["F", "18h", 0.1274, 0.8726, 0.9423], ["F", "18h", 0.1353, 0.8647, 0.1891]], "relaxed_in": "r²SCAN", "starting_structure": "a calculated one from the Alexandria database"}, "values": {"sites": {"Tl": {"Vzz_1e21_V_per_m2": 2.64, "asymmetry": 0.0}, "Zn": {"Vzz_1e21_V_per_m2": 7.26, "asymmetry": 0.31, "Vzz_axis": "towards a neighbouring F", "isotope": "67Zn", "quadrupole_coupling_size_MHz": 21.4, "highest_NQR_line_MHz": 6.31}, "Tc": {"Vzz_1e21_V_per_m2": 0.75, "asymmetry": 0.0, "isotope": "99Tc", "quadrupole_coupling_size_MHz": 2.34, "highest_NQR_line_MHz": 0.39}, "F1": {"Vzz_1e21_V_per_m2": 11.1, "asymmetry": 0.24}, "F2": {"Vzz_1e21_V_per_m2": 6.82, "asymmetry": 0.88}}}, "ground_state": {"method": "r²SCAN", "program": "dft", "energy_above_hull_meV_per_atom": 46, "magnetic_order": "ferromagnetic", "kind_of_order_is_decided_in_this_method": false}, "notes_on_the_results": {"notes": ["Where the asymmetry is near 1, Vzz's sign and axis say little.", "The remaining notes are on the crystal's structure and ground state.", "The magnetic order is undecided, since the lowest states are too close to rank with confidence. The spins lie 7.2 Å or more apart and hardly couple, so they would be paramagnetic at all but the lowest temperatures.", "Without a U, the gap in r²SCAN of a compound with moments on an open d shell can be several times too narrow."]}, "run_times": {"this_property": ["r²SCAN single point with electric field gradients (18 atoms, 150 k-points, spin-polarised): 20 s on 16 vCPUs (Intel Xeon)."]}}